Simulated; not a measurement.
{"formula": "Ti6GaSb", "space_group": "Pm-3", "property": "magnetic ground state among collinear orders", "method": {"name": "r²SCAN", "program": "dft", "known_error": "On metals with no moment on V to Ni or in an f shell in our tests, it told rightly whether a magnet has a net moment or is an antiferromagnet in 4 of 7, gave moments to 7 of 18 that have no magnetic order, and made weak magnets' moments several times too large. Its competing phases and elements may have used any of our builds. Put on one zero, their energies agreed within 0.13 meV per atom in nine of ten, but about one magnetic run in fifty ended in another state."}, "notes": ["The moments are spins alone, and a site's is that within a sphere whose radius is about 0.4 of its atom's shortest bond.", "The values with spin–orbit coupling rest on a further run, with no atom moved and the spins started along c. All the others leave it out.", "r²SCAN can give a metal moments that are too large, or that the real one lacks, and can choose the wrong order."], "caution": "Some of these results are doubtful; see the notes after them.", "structure": {"cell": {"a": 5.147}, "sites": [["Ti", "6f", 0.2444, 0, 0.5], ["Ga", "1a", 0, 0, 0], ["Sb", "1b", 0.5, 0.5, 0.5]], "relaxed_in": "r²SCAN", "starting_structure": "a calculated one from the Open Quantum Materials Database"}, "values": {"magnetic_order": "antiferromagnetic", "kind_of_order_is_decided_in_this_method": true, "net_moment_μB_per_formula_unit": 0.0, "site_moments_μB": {"Ti": [0.67, -0.67, 0.59, -0.59, 0.0]}, "with_spin_orbit": {"sizes_of_spin_moments_μB": {"Ti": {"from": 0.0, "to": 0.67}}}, "without_it_on_the_same_k_points": {"sizes_of_spin_moments_μB": {"Ti": {"from": 0.0, "to": 0.67}}}, "list_of_orders": [{"order": "the ground state's order (spins opposed in half of the Ti–Ti pairs at 2.51 Å and half at 2.63 Å)", "energy_meV_per_magnetic_atom": -7.7}, {"order": "parallel spins", "energy_meV_per_magnetic_atom": 0}, {"order": "spins opposed in none of the Ti–Ti pairs at 2.51 Å and all at 2.63 Å", "energy_meV_per_magnetic_atom": 2.6}, {"order": "spins opposed in all of the Ti–Ti pairs at 2.51 Å and all at 2.63 Å (0.2 μB on Ti)", "energy_meV_per_magnetic_atom": 14.9}]}, "ground_state": {"method": "r²SCAN", "program": "dft", "energy_above_hull_meV_per_atom": 18}, "notes_on_the_results": {"notes": ["By their coarse meshes of k-points, the list's energies can be several meV off.", "Spins are opposed in half of the Ti–Ti pairs at 2.52 Å and in half at 2.63 Å.", "This is the lowest state found from ten collinear starts. The list's distances and energies, per magnetic atom, are from rougher runs with fewer k-points, on the structure relaxed from parallel spins. With the two compared states relaxed and with the full k-points, this state lies 7.2 meV per magnetic atom below parallel spins. The list leaves out the state without moments, which lies at +16.7. The atoms that count as magnetic here are 2/3 of the Ti.", "In its magnetic order, a distortion strains the crystal by up to 0.4%, which is averaged out in the structure that is given."]}}